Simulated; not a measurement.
{"formula": "Ba2Ga3Te6O16F5", "space_group": "P4/mbm", "property": "refractive index and optical absorption", "method": {"name": "r²SCAN by independent particles, moved to HSE06's gap, without excitons, local fields, phonons or spin–orbit coupling", "program": "dft", "known_error": "In our tests on 54 crystals with direct gaps over 1.2 eV, it missed the refractive index measured below the gap by 3% on average, while Abbe numbers were about a quarter too high, and absorption near the edge was often only half the measured."}, "notes": ["If p, d or f levels of Te form a band edge, spin–orbit coupling mixes them, which can shrink the spread between polarisations.", "The remaining notes are on the crystal's structure and ground state.", "The gap in r²SCAN is typically 20 to 30% too narrow, by our tests."], "caution": "Some of these results are doubtful; see the notes after them.", "values": {"refractive_index_at_long_wavelengths": 1.91, "electronic_permittivity": 3.66, "refractive_index_at_589_nm": 1.96, "refractive_index_at_589_nm_by_polarisation": {"across c": 1.94, "along c": 1.98}, "birefringence_at_long_wavelengths": 0.038, "birefringence_at_589_nm": 0.04, "abbe_number": 31, "onset_of_direct_absorption_at_1_per_μm_eV": 4.79, "onset_above_band_gap_eV": 0.03, "onset_of_direct_absorption_at_10_per_μm_eV": 5.34, "direct_absorption_at_589_nm_per_μm": 0, "efficiency_of_an_ideal_solar_cell_0.5_μm_thick_by_direct_absorption_percent": 0.0}, "structure": {"cell": {"a": 8.942, "c": 11.758}, "sites": [["Ba", "4g", 0.1663, 0.6663, 0], ["Ga", "2b", 0, 0, 0.5], ["Ga", "4e", 0, 0, 0.1672], ["Te", "4h", 0.1881, 0.6881, 0.5], ["Te", "8k", 0.3372, 0.8372, 0.2559], ["O", "8j", 0.1009, 0.188, 0.5], ["O", "8k", 0.1977, 0.6977, 0.3208], ["O", "16l", 0.0855, 0.2011, 0.149], ["F", "2a", 0, 0, 0], ["F", "4e", 0, 0, 0.3274], ["F", "4f", 0, 0.5, 0.1339]], "relaxed_in": "r²SCAN", "starting_structure": "a calculated one from the Open Quantum Materials Database"}, "ground_state": {"method": "r²SCAN", "program": "dft", "energy_above_hull_meV_per_atom": 0, "magnetic_order": "none"}, "notes_on_the_results": {"notes": ["Every transition is moved up by 0.79 eV, which makes the least direct gap 4.79 eV, as in HSE06. The band gap in HSE06 is 4.76 eV, and without phonons nothing is absorbed between the two.", "The transition across r²SCAN's least direct gap, at Γ, is allowed: its Kane energy 2|p|²/m is 2.85 eV, as a mean over polarisations (4.3 across c and 0.00 along c). That is summed over the 2 transitions within about 0.03 eV of the lowest.", "Some polarisation reaches 1 per μm at 4.79 eV, and at 5.22 eV all of them do, a spread of 0.43 eV. By axis, it is first reached at 4.79 eV across c and 5.22 eV along c.", "Up to 12 eV, the mean ε₂, smoothed by 0.1 eV, has peaks of 4.3 at 6.3 eV, 4.8 at 7.6 eV and 3.8 at 8.6 eV.", "Spin–orbit coupling, which is left out, narrows the least direct gap by 0.06 eV, and may move the onsets by as much.", "The onsets share the error of HSE06's gap. In our tests on crystals other than halides to which it gave 4 to 6 eV, HSE06 missed 14 measured band gaps by 0.4 eV on average, nearly always too narrow, and 28 edges of absorption by as much, either way."]}, "run_times": {"this_property": ["HSE06 single point with band energies (64 atoms, 8 k-points, bands at 4 k-points): 91 s on 32 vCPUs (Intel Xeon).", "r²SCAN single point with independent-particle optics (64 atoms, 36 k-points, 18-point k-mesh for the optics, 503 bands, k·p interpolation between the k-points): 2.1 min on 16 vCPUs (Intel Xeon).", "r²SCAN single point with independent-particle optics (64 atoms, 36 k-points, 1 k-point for the optics, 132 empty bands): 75 s on 16 vCPUs (Intel Xeon).", "Together these used 1.7 vCPU-hours."]}}